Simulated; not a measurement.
{"formula": "ZrTe", "space_group": "P-6m2", "property": "Seebeck coefficient against doping and temperature", "of": {"carriers": "holes"}, "method": {"name": "Boltzmann equation at a constant relaxation time, on r²SCAN's bands with spin–orbit coupling", "program": "The DFT code and BoltzTraP2 26.3.1", "known_error": "In our tests on six undoped semimetals at 300 K, it had the wrong sign in four, and missed the measured coefficients by 9 to 177 μV/K. Our only test on a doped crystal whose bands overlap by over 0.1 eV in r²SCAN was Cu₃SbSe₄, which is really a semiconductor, and there it missed measured coefficients by up to 340 μV/K."}, "notes": ["BoltzTraP2 interpolated the bands from 394 k-points that symmetry leaves distinct, and misses further points near the edges by about 1 meV.", "Each mass is that of one parabolic band with as many holes and the same conductivity or Seebeck coefficient. Those are of the holes alone, and count the undoped crystal's own among them.", "The values without an axis are for grains of all orientations side by side.", "While one sign of carrier conducts, the coefficient depends on how the relaxation time changes with energy, and not on its length. The second set of values has scattering in proportion to the density of states, which in doped crystals missed measurements by more, nearly always falling short, and sometimes had the wrong sign. Among undoped semimetals it had the measured sign in CoSi, NbP, NbAs and TaAs, but on r²SCAN's bands not in Fe₂VAl.", "Doping only moves the Fermi level in the static crystal's bands, which is crude at 10²¹ per cm³. Phonon drag and polarons are left out, and whether the crystal can be so doped or so heated isn't calculated."], "caution": "Some of these results are doubtful; see the notes after them.", "structure": {"cell": {"a": 3.806, "c": 3.869}, "sites": [["Zr", "1a", 0, 0, 0], ["Te", "1d", "1/3", "2/3", 0.5]], "relaxed_in": "r²SCAN", "starting_structure": "a measured one from the Crystallography Open Database"}, "values": {"net_doping_per_cm3": [1e+18, 1e+19, 1e+20, 1e+21], "seebeck_coefficient_microvolt_per_K": {"300 K": [38, 39, 43, 28], "600 K": [42, 43, 53, 55], "900 K": [26, 27, 39, 74]}, "seebeck_coefficient_with_scattering_by_density_of_states_microvolt_per_K": {"300 K": [67, 67, 62, 11], "600 K": [61, 61, 59, 21], "900 K": [53, 53, 53, 29]}, "seebeck_coefficient_by_axis_microvolt_per_K": {"a": {"300 K": [29, 30, 42, 35], "600 K": [41, 42, 57, 66], "900 K": [34, 36, 50, 88]}, "c": {"300 K": [49, 49, 44, 14], "600 K": [43, 44, 47, 30], "900 K": [12, 13, 22, 41]}}, "conductivity_over_relaxation_time_1e18_per_ohm_m_s": {"300 K": [19, 19, 21, 57], "600 K": [24, 24, 25, 56], "900 K": [31, 31, 32, 55]}, "conductivity_over_relaxation_time_by_axis_1e18_per_ohm_m_s": {"a": {"300 K": [15, 15, 17, 59], "600 K": [21, 21, 23, 58], "900 K": [30, 30, 31, 58]}, "c": {"300 K": [25, 25, 29, 53], "600 K": [28, 29, 31, 52], "900 K": [34, 34, 35, 50]}}, "undoped_seebeck_coefficient_microvolt_per_K": {"300 K": 38, "600 K": 42, "900 K": 26}, "undoped_seebeck_coefficient_with_scattering_by_density_of_states_microvolt_per_K": {"300 K": 67, "600 K": 61, "900 K": 53}, "undoped_seebeck_coefficient_by_axis_microvolt_per_K": {"a": {"300 K": 29, "600 K": 41, "900 K": 34}, "c": {"300 K": 49, "600 K": 43, "900 K": 12}}, "undoped_conductivity_over_relaxation_time_1e18_per_ohm_m_s": {"300 K": 19, "600 K": 24, "900 K": 31}, "undoped_conductivity_over_relaxation_time_by_axis_1e18_per_ohm_m_s": {"a": {"300 K": 15, "600 K": 21, "900 K": 30}, "c": {"300 K": 25, "600 K": 28, "900 K": 34}}, "undoped_carriers_of_each_sign_per_cm3": {"300 K": 1.3e+20, "600 K": 2.1e+20, "900 K": 3.1e+20}, "fermi_level_below_the_valence_band_top_eV": {"300 K": [0.12, 0.13, 0.14, 0.33], "600 K": [0.13, 0.13, 0.15, 0.32], "900 K": [0.14, 0.14, 0.15, 0.31]}, "conductivity_mass_in_electron_masses": {"300 K": [0.24, 0.24, 0.26, 0.5], "600 K": [0.32, 0.32, 0.34, 0.51], "900 K": [0.4, 0.4, 0.41, 0.55]}, "seebeck_mass_in_electron_masses": {"300 K": [0.69, 0.69, 0.71, 0.95], "600 K": [0.79, 0.79, 0.81, 0.97], "900 K": [0.88, 0.88, 0.89, 1.0]}, "highest_power_factor_over_relaxation_time_1e10_W_per_m_K2_s": {"300 K": 5.8, "600 K": 17, "900 K": 30}, "doping_at_that_power_factor_per_cm3": {"300 K": 5e+20, "600 K": 8e+20, "900 K": 1e+21}, "seebeck_coefficient_at_that_power_factor_microvolt_per_K": {"300 K": 41, "600 K": 61, "900 K": 74}, "overlap_of_these_bands_eV": 0.14}, "ground_state": {"method": "r²SCAN", "program": "dft", "energy_above_hull_meV_per_atom": 0, "magnetic_order": "none"}, "notes_on_the_results": {"notes": ["The undoped crystal's own electrons and holes change the coefficient by 10 μV/K or more up to 10²⁰ per cm³ at 300 K, up to 10²⁰ at 600 K and up to 10²¹ at 900 K, and the second set's often at heavier doping and lower temperature too. Those values hang on the overlap, and on giving electrons and holes the same relaxation time. r²SCAN can close a real gap. HSE06 gives these bands no gap.", "The bands have an overlap of 0.14 eV, against an overlap of 0.21 eV without spin–orbit coupling. A narrow gap or an overlap can change much with the method, and these results with it.", "Within 0.3 eV of their top, the valence bands have maxima at a point near k = (0.3, 0.27, 0) (6 valleys, with one spin), at a point near k = (0, 0, 0.29) (2 valleys, with one spin), at a point near k = (0, 0, 0.28) (2 valleys, with one spin, 0.02 eV lower) and at a point near k = (0.29, 0.28, 0) (6 valleys, with one spin, 0.06 eV lower). Here k is in the reciprocal axes of the conventional cell. Valleys with a barrier of under 15 meV between them count as one. Where the coupling parts the spins, a valley that is named for a point may lie beside it.", "If the real crystal has a gap, even HSE06 may leave it too narrow or closed, since the structure was relaxed without one, which can move the bonds that set it.", "The undoped values hang on the overlap, and the coefficient above all on the assumption that electrons and holes have the same relaxation time.", "The highest power factor is sought among the dopings of 10¹⁷ to 10²¹ per cm³ that give the coefficient the carriers' own sign, and leave the Fermi level within 0.5 eV of the overlap. At 900 K it is still rising at one of those limits. At 300, 600 and 900 K its coefficient is under 100 μV/K in size, so the carriers' own conduction of heat would leave a poor thermoelectric.", "The remaining notes are on the crystal's structure and ground state.", "The ground state's bands, in r²SCAN, touch or overlap only slightly, and that functional can close a real gap."]}, "run_times": {"this_property": ["r²SCAN+SOC single point with band energies, 4 runs (2 atoms, 11×11×11 k-mesh): from 19 s (bands at 98 k-points) to 37 s (bands at 84 k-points) on 4 vCPUs, summing to 1.9 min.", "BoltzTraP2, band interpolation and Boltzmann transport (2 atoms, 8 bands, 394 irreducible k-points): 64 s on 4 vCPUs (AMD EPYC).", "BoltzTraP2, band interpolation and search for valleys (2 atoms, 8 bands, 394 irreducible k-points): 55 s on 4 vCPUs (AMD EPYC).", "Together these used 15 vCPU-minutes."]}}